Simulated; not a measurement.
{"formula": "HfW2O8", "space_group": "P-3m1", "property": "orbital make-up of the electronic states", "method": {"name": "r²SCAN+rVV10, with Löwdin's projections of the states", "program": "our DFT code", "known_error": "In our tests on 61 crystals, our DFT code and VASP agreed within 0.05 eV on a centre and 1 point on a share nine times in ten, but another choice of orbitals often changes a share by 10 to 60% of itself, and typically moves a centre by 0.1 eV, or by 0.3 for an early metal's d and 0.7 for a metal's p."}, "notes": ["Our DFT code projects the states on free atoms' orbitals, made orthogonal by Löwdin's method, and our own script averages over energy, so counts and shares are approximate.", "A shell's centre is the mean energy of the middle 80% of its filled states, over all its element's atoms, and its marks are the means around their 10% and 90% points. Its count includes its share of the bonds, so a formally empty shell has one too.", "What a shell has below the lowest energy that is counted, as in the 2s bands of N, O and F, is left out, so its count can be short.", "Energies are from the valence-band top, and states are counted down to −12 eV. A shell may have gaps between its marks, so its centre is a mean and needn't be a level. Weight in a distant band can pull a mark far out, and the centre too.", "The shares of the highest filled and the lowest empty state are means over any states that are degenerate with them. Those within 0.3 eV can differ, since a flatter band nearby can outweigh that state.", "The rest of the states lies in shells that aren't named, such as most elements' outer s, or in no orbital, as between the atoms. Most metals' empty p shells aren't projected on, so their neighbours' counts and shares take in part of that weight.", "These states are calculated without spin–orbit coupling, which would split Hf 5d and W 5d.", "The remaining notes are on the crystal's structure and ground state.", "In a wide-gap oxide of Ti, V, Nb, Ta, Mo or W, the gap in r²SCAN+rVV10 is typically 0 to 15% below the measured edge of absorption, by our tests.", "With spin–orbit coupling a gap in r²SCAN+rVV10 is usually too narrow, so it needn't be nearer the real one than the gap without."], "structure": {"cell": {"a": 5.896, "c": 5.618}, "sites": [["Hf", "1a", 0, 0, 0], ["W", "2d", "1/3", "2/3", 0.3063], ["O", "2d", "1/3", "2/3", 0.6127], ["O", "6i", 0.1665, 0.8335, 0.2066]], "relaxed_in": "r²SCAN+rVV10", "starting_structure": "a calculated one from the Open Quantum Materials Database"}, "values": {"filled_shells": {"Hf 5d": {"electrons_per_atom": 1.6, "centre_eV": -3.28, "lower_mark_eV": -4.7, "upper_mark_eV": -1.2}, "W 5d": {"electrons_per_atom": 3.1, "centre_eV": -3.48, "lower_mark_eV": -4.7, "upper_mark_eV": -2.2}, "O 2p": {"electrons_per_atom": 4.8, "centre_eV": -1.96, "lower_mark_eV": -4.3, "upper_mark_eV": -0.3}}, "shares_within_0.3_eV_of_the_valence_band_top_percent": {"O 2p": 98, "W 5d": 1, "the rest": 1}, "shares_within_0.3_eV_of_the_conduction_band_bottom_percent": {"W 5d": 50, "Hf 5d": 31, "O 2p": 15, "the rest": 4}, "shares_of_the_highest_filled_state_percent": {"O 2p": 99, "the rest": 1}, "shares_of_the_lowest_empty_state_percent": {"W 5d": 52, "Hf 5d": 32, "O 2p": 12, "the rest": 4}}, "ground_state": {"method": "r²SCAN+rVV10", "program": "our DFT code", "energy_above_hull_meV_per_atom": 77, "magnetic_order": "none"}, "run_times": {"this_property": ["Our DFT code, r²SCAN+rVV10 single point with density of states (11 atoms, 5×5×5 k-mesh, 1,210-point k-mesh for the density of states): 12 s on 16 vCPUs (AMD EPYC)."]}}